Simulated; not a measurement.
{"formula": "La3Mg3IrIn2", "space_group": "P-62m", "property": "magnetic ground state among collinear orders", "method": {"name": "r²SCAN", "program": "dft", "known_error": "On metals with no moment on V to Ni or in an f shell in our tests, it told rightly whether a magnet has a net moment or is an antiferromagnet in 4 of 7, gave moments to 7 of 18 that have no magnetic order, and made weak magnets' moments several times too large. Its competing phases and elements may have used any of our builds. Put on one zero, their energies agreed within 0.13 meV per atom in nine of ten, but about one magnetic run in fifty ended in another state."}, "notes": ["The moments are spins alone, and a site's is that within a sphere whose radius is about 0.4 of its atom's shortest bond.", "The values with spin–orbit coupling rest on a further run, with no atom moved and the spins started along c. All the others leave it out.", "This is the lowest state found from seven collinear starts."], "caution": "Some of these results are doubtful; see the notes after them.", "values": {"magnetic_order": "ferromagnetic", "kind_of_order_is_decided_in_this_method": false, "net_moment_μB_per_formula_unit": 0.57, "magnetisation_T": 0.027, "site_moments_μB": {"La": 0.04}, "spin_polarisation_at_fermi_level_percent": -13, "with_spin_orbit": {"net_spin_moment_μB_per_formula_unit": 0.71}, "without_it_on_the_same_k_points": {"net_spin_moment_μB_per_formula_unit": 0.8}}, "structure": {"cell": {"a": 7.547, "c": 4.918}, "sites": [["La", "3f", 0.3764, 0, 0], ["Mg", "3g", 0.7744, 0, 0.5], ["Ir", "1a", 0, 0, 0], ["In", "2d", "1/3", "2/3", 0.5]], "relaxed_in": "r²SCAN", "starting_structure": "a calculated one from the Open Quantum Materials Database"}, "ground_state": {"method": "r²SCAN", "program": "dft", "energy_above_hull_meV_per_atom": 43}, "notes_on_the_results": {"notes": ["Its moments are too faint for the states to be ranked, so the kind of order isn't decided.", "The polarisation is averaged over about 0.1 eV, and is negative since it favours the minority spin.", "DFT often gives a metal weak moments that the real one lacks, so this one's may not be real.", "Its states at the Fermi level have no value with spin–orbit coupling, since the ground state and the further runs with it and without it don't all have the same net moment, which may or may not be the coupling's doing."]}}